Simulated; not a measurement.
{"material": "amorphous Al₀.₈Ba₀.₂O₁.₄ on 4H-SiC", "family": "amorphous insulators on GaN and silicon carbide", "design": {"channel": "4H-SiC", "host": "Al", "guest": "Ba", "share": 0.2, "nitrogen": 0}, "what": "one periodic stack of amorphous Al₀.₈Ba₀.₂O₁.₄ and 4H-SiC(0001), with two interfaces", "formula": "Al36Ba9C120H24O75Si120", "method": "Quenched from the melt with the learned potential PET-MAD, and partly relaxed in r²SCAN with the channel's inner planes held. The barriers use this stack's line-up, HSE06 edges for the channel, and dielectric-dependent PBE0 edges for the vibrating glass. The channel is two mirrored halves, whose backs are capped with hydrogen and face each other across a gap.", "check_against_measurements": {"summary": "Barriers for holes were compared with 18 photoemission values from three groups, mostly of simple oxides on GaN. A change of insulator within one group's values was 0.63 eV off, against 1.03 eV for predicting no change, but among the metal oxides alone it was hardly better than predicting no change. Barriers for electrons failed the same check (1.6 eV off, no better than no change), and oxynitrides, the interface's own dipole and the other properties are unchecked.", "properties": {"barrier for holes": {"bar": "missed, with an error in a change of 0.63 eV, where 0.5 was allowed and predicting no change gives 1.03", "least_change_taken_as_resolved": "0.65 eV"}}, "failed": {"barrier for electrons": "an error in a change of 1.63 eV, against a bar of 0.50 and 1.60 for predicting no change"}}, "known_limit": "Against 12 measured cases on GaN and SiC, ten of this method's conduction edges were within about 0.8 eV, as often high as low. MgO's was about 3 eV too low, and that of an oxide of Al and Ti 1.5 eV too high. So a change in the barrier for electrons between insulators was no better than predicting none.", "caveats": ["By our own rule, a cell is partly crystallised if its cations' strongest Bragg peak is over half a perfect crystal's. Glassy ones have 0.15 to 0.4 of it, and some lie between.", "The hybrid's gaps of these glasses can miss those of real films by about 2 eV either way. Silica's is 9.9 eV against a measured 8.9 (Afanas'ev and Stesmans, 2000), and MgO's barriers on GaN are 2.3 eV for holes and 0.1 for electrons, against a measured 1.2 and 2.8 (Supardan and colleagues, 2019)."], "against_photoemission": "This very pair wasn't compared. In the check's Al₂O₃ on 4H-SiC, the insulator's conduction edge over the channel's valence edge is 0.82 eV below one group's measured value, and the barrier for holes is 0.71 eV above one group's measured value. This design may miss by another amount.", "quench_ps": 13.8, "partly_crystallised": false, "strongest_bragg_peak_of_the_cations": 0.188, "barriers_ev": {"electrons": 0.267, "holes": 3.527}, "r2scan_gap_at_one_k_point_ev": 2.55, "largest_force_left_ev_angstrom": 0.116, "structure_from_learned_potential": {"lattice_angstrom": [[9.228, 5.328, 0.0], [-9.228, 5.328, 0.0], [0.0, 0.0, 46.779]], "sites_fractional": [["Si", 0.0035, 0.5076, 0.5854], ["Si", 0.1688, 0.8391, 0.5854], ["Si", 0.0081, 0.008, 0.5856], ["Si", 0.1686, 0.338, 0.5842], ["Si", 0.3296, 0.6655, 0.5817], ["Si", 0.3382, 0.1713, 0.5856], ["Si", 0.4998, 0.5056, 0.5855], ["Si", 0.661, 0.8386, 0.5881], ["Si", 0.4982, 0.0033, 0.5848], ["Si", 0.6711, 0.344, 0.5889], ["Si", 0.8371, 0.6762, 0.5856], ["Si", 0.8402, 0.177, 0.5887], ["C", 0.1663, 0.6725, 0.5712], ["C", 0.3345, 0.0047, 0.5716], ["C", 0.1712, 0.1725, 0.5719], ["C", 0.3336, 0.501, 0.5704], ["C", 0.4994, 0.837, 0.5715], ["C", 0.504, 0.3391, 0.5732], ["C", 0.6675, 0.674, 0.5734], ["C", 0.8347, 0.005, 0.5754], ["C", 0.6701, 0.1732, 0.5748], ["C", 0.835, 0.5066, 0.573], ["C", 0.0033, 0.8402, 0.5716], ["C", 0.0016, 0.3381, 0.5722], ["Si", 0.1659, 0.6677, 0.5314], ["Si", 0.3333, 0.0006, 0.5317], ["Si", 0.1675, 0.1674, 0.5318], ["Si", 0.3333, 0.4995, 0.531], ["Si", 0.5005, 0.8342, 0.5316], ["Si", 0.5011, 0.3343, 0.5325], ["Si", 0.6668, 0.6683, 0.5325], ["Si", 0.8331, 0.0007, 0.5332], ["Si", 0.6678, 0.1685, 0.5331], ["Si", 0.8331, 0.5008, 0.5325], ["Si", 0.0005, 0.8344, 0.5318], ["Si", 0.9997, 0.3336, 0.532], ["C", 0.1667, 0.5, 0.5187], ["C", 0.3333, 0.8333, 0.5187], ["C", 0.1667, 1.0, 0.5187], ["C", 0.3333, 0.3333, 0.5187], ["C", 0.5, 0.6667, 0.5187], ["C", 0.5, 0.1667, 0.5187], ["C", 0.6667, 0.5, 0.5187], ["C", 0.8333, 0.8333, 0.5187], ["C", 0.6667, 1.0, 0.5187], ["C", 0.8333, 0.3333, 0.5187], ["C", 0.0, 0.6667, 0.5187], ["C", 0.0, 0.1667, 0.5187], ["Si", 0.1667, 0.5, 0.4782], ["Si", 0.3333, 0.8333, 0.4782], ["Si", 0.1667, 1.0, 0.4782], ["Si", 0.3333, 0.3333, 0.4782], ["Si", 0.5, 0.6667, 0.4782], ["Si", 0.5, 0.1667, 0.4782], ["Si", 0.6667, 0.5, 0.4782], ["Si", 0.8333, 0.8333, 0.4782], ["Si", 0.6667, 1.0, 0.4782], ["Si", 0.8333, 0.3333, 0.4782], ["Si", 0.0, 0.6667, 0.4782], ["Si", 0.0, 0.1667, 0.4782], ["C", 0.1667, 0.6667, 0.4647], ["C", 0.3333, 0.0, 0.4647], ["C", 0.1667, 0.1667, 0.4647], ["C", 0.3333, 0.5, 0.4647], ["C", 0.5, 0.8333, 0.4647], ["C", 0.5, 0.3333, 0.4647], ["C", 0.6667, 0.6667, 0.4647], ["C", 0.8333, 0.0, 0.4647], ["C", 0.6667, 0.1667, 0.4647], ["C", 0.8333, 0.5, 0.4647], ["C", 0.0, 0.8333, 0.4647], ["C", 0.0, 0.3333, 0.4647], ["Si", 0.1667, 0.6667, 0.4243], ["Si", 0.3333, 0.0, 0.4243], ["Si", 0.1667, 0.1667, 0.4243], ["Si", 0.3333, 0.5, 0.4243], ["Si", 0.5, 0.8333, 0.4243], ["Si", 0.5, 0.3333, 0.4243], ["Si", 0.6667, 0.6667, 0.4243], ["Si", 0.8333, 0.0, 0.4243], ["Si", 0.6667, 0.1667, 0.4243], ["Si", 0.8333, 0.5, 0.4243], ["Si", 0.0, 0.8333, 0.4243], ["Si", 0.0, 0.3333, 0.4243], ["C", 1.0, 0.5, 0.411], ["C", 0.1667, 0.8333, 0.411], ["C", 0.0, 0.0, 0.411], ["C", 0.1667, 0.3333, 0.411], ["C", 0.3333, 0.6667, 0.411], ["C", 0.3333, 0.1667, 0.411], ["C", 0.5, 0.5, 0.411], ["C", 0.6667, 0.8333, 0.411], ["C", 0.5, 1.0, 0.411], ["C", 0.6667, 0.3333, 0.411], ["C", 0.8333, 0.6667, 0.411], ["C", 0.8333, 0.1667, 0.411], ["Si", 1.0, 0.5, 0.3705], ["Si", 0.1667, 0.8333, 0.3705], ["Si", 0.0, 0.0, 0.3705], ["Si", 0.1667, 0.3333, 0.3705], ["Si", 0.3333, 0.6667, 0.3705], ["Si", 0.3333, 0.1667, 0.3705], ["Si", 0.5, 0.5, 0.3705], ["Si", 0.6667, 0.8333, 0.3705], ["Si", 0.5, 1.0, 0.3705], ["Si", 0.6667, 0.3333, 0.3705], ["Si", 0.8333, 0.6667, 0.3705], ["Si", 0.8333, 0.1667, 0.3705], ["C", 0.1667, 0.6667, 0.357], ["C", 0.3333, 0.0, 0.357], ["C", 0.1667, 0.1667, 0.357], ["C", 0.3333, 0.5, 0.357], ["C", 0.5, 0.8333, 0.357], ["C", 0.5, 0.3333, 0.357], ["C", 0.6667, 0.6667, 0.357], ["C", 0.8333, 0.0, 0.357], ["C", 0.6667, 0.1667, 0.357], ["C", 0.8333, 0.5, 0.357], ["C", 0.0, 0.8333, 0.357], ["C", 0.0, 0.3333, 0.357], ["H", 0.1667, 0.6667, 0.3342], ["H", 0.3333, 0.0, 0.3342], ["H", 0.1667, 0.1667, 0.3342], ["H", 0.3333, 0.5, 0.3342], ["H", 0.5, 0.8333, 0.3342], ["H", 0.5, 0.3333, 0.3342], ["H", 0.6667, 0.6667, 0.3342], ["H", 0.8333, 0.0, 0.3342], ["H", 0.6667, 0.1667, 0.3342], ["H", 0.8333, 0.5, 0.3342], ["H", 0.0, 0.8333, 0.3342], ["H", 0.0, 0.3333, 0.3342], ["Si", 0.0018, 0.5022, 0.9999], ["Si", 0.1664, 0.8354, 0.9996], ["Si", 0.9985, 0.9984, 0.9999], ["Si", 0.1665, 0.3348, 0.0018], ["Si", 0.3354, 0.6703, 1.0], ["Si", 0.3315, 0.1681, 1.0], ["Si", 0.4994, 0.5021, 0.0003], ["Si", 0.67, 0.8385, 0.999], ["Si", 0.5012, 0.0075, 0.9975], ["Si", 0.6635, 0.3349, 0.9989], ["Si", 0.8334, 0.6684, 0.9998], ["Si", 0.8348, 0.17, 0.9996], ["C", 0.1678, 0.669, 0.0133], ["C", 0.3338, 0.0022, 0.0127], ["C", 0.1645, 0.166, 0.0133], ["C", 0.3345, 0.5031, 0.014], ["C", 0.5021, 0.8388, 0.0118], ["C", 0.4991, 0.3351, 0.0137], ["C", 0.6666, 0.6696, 0.0127], ["C", 0.8345, 0.0028, 0.0133], ["C", 0.6675, 0.1706, 0.0125], ["C", 0.8327, 0.5003, 0.0122], ["C", 0.9992, 0.8338, 0.014], ["C", 0.9994, 0.3355, 0.0139], ["Si", 0.1668, 0.6671, 0.0537], ["Si", 0.3337, 0.0003, 0.0533], ["Si", 0.1662, 0.1661, 0.0538], ["Si", 0.3338, 0.5007, 0.0541], ["Si", 0.5004, 0.8347, 0.053], ["Si", 0.5, 0.3334, 0.0538], ["Si", 0.6667, 0.6675, 0.0535], ["Si", 0.8335, 0.0003, 0.0537], ["Si", 0.6665, 0.1673, 0.0532], ["Si", 0.8332, 0.4998, 0.0534], ["Si", 0.9998, 0.8334, 0.0539], ["Si", 0.9995, 0.3336, 0.054], ["C", 0.1667, 0.5, 0.0672], ["C", 0.3333, 0.8333, 0.0672], ["C", 0.1667, 1.0, 0.0672], ["C", 0.3333, 0.3333, 0.0672], ["C", 0.5, 0.6667, 0.0672], ["C", 0.5, 0.1667, 0.0672], ["C", 0.6667, 0.5, 0.0672], ["C", 0.8333, 0.8333, 0.0672], ["C", 0.6667, 1.0, 0.0672], ["C", 0.8333, 0.3333, 0.0672], ["C", 0.0, 0.6667, 0.0672], ["C", 0.0, 0.1667, 0.0672], ["Si", 0.1667, 0.5, 0.1076], ["Si", 0.3333, 0.8333, 0.1076], ["Si", 0.1667, 1.0, 0.1076], ["Si", 0.3333, 0.3333, 0.1076], ["Si", 0.5, 0.6667, 0.1076], ["Si", 0.5, 0.1667, 0.1076], ["Si", 0.6667, 0.5, 0.1076], ["Si", 0.8333, 0.8333, 0.1076], ["Si", 0.6667, 1.0, 0.1076], ["Si", 0.8333, 0.3333, 0.1076], ["Si", 0.0, 0.6667, 0.1076], ["Si", 0.0, 0.1667, 0.1076], ["C", 0.1667, 0.6667, 0.1211], ["C", 0.3333, 0.0, 0.1211], ["C", 0.1667, 0.1667, 0.1211], ["C", 0.3333, 0.5, 0.1211], ["C", 0.5, 0.8333, 0.1211], ["C", 0.5, 0.3333, 0.1211], ["C", 0.6667, 0.6667, 0.1211], ["C", 0.8333, 0.0, 0.1211], ["C", 0.6667, 0.1667, 0.1211], ["C", 0.8333, 0.5, 0.1211], ["C", 0.0, 0.8333, 0.1211], ["C", 0.0, 0.3333, 0.1211], ["Si", 0.1667, 0.6667, 0.1615], ["Si", 0.3333, 0.0, 0.1615], ["Si", 0.1667, 0.1667, 0.1615], ["Si", 0.3333, 0.5, 0.1615], ["Si", 0.5, 0.8333, 0.1615], ["Si", 0.5, 0.3333, 0.1615], ["Si", 0.6667, 0.6667, 0.1615], ["Si", 0.8333, 0.0, 0.1615], ["Si", 0.6667, 0.1667, 0.1615], ["Si", 0.8333, 0.5, 0.1615], ["Si", 0.0, 0.8333, 0.1615], ["Si", 0.0, 0.3333, 0.1615], ["C", 1.0, 0.5, 0.1748], ["C", 0.1667, 0.8333, 0.1748], ["C", 0.0, 0.0, 0.1748], ["C", 0.1667, 0.3333, 0.1748], ["C", 0.3333, 0.6667, 0.1748], ["C", 0.3333, 0.1667, 0.1748], ["C", 0.5, 0.5, 0.1748], ["C", 0.6667, 0.8333, 0.1748], ["C", 0.5, 1.0, 0.1748], ["C", 0.6667, 0.3333, 0.1748], ["C", 0.8333, 0.6667, 0.1748], ["C", 0.8333, 0.1667, 0.1748], ["Si", 1.0, 0.5, 0.2153], ["Si", 0.1667, 0.8333, 0.2153], ["Si", 0.0, 0.0, 0.2153], ["Si", 0.1667, 0.3333, 0.2153], ["Si", 0.3333, 0.6667, 0.2153], ["Si", 0.3333, 0.1667, 0.2153], ["Si", 0.5, 0.5, 0.2153], ["Si", 0.6667, 0.8333, 0.2153], ["Si", 0.5, 1.0, 0.2153], ["Si", 0.6667, 0.3333, 0.2153], ["Si", 0.8333, 0.6667, 0.2153], ["Si", 0.8333, 0.1667, 0.2153], ["C", 0.1667, 0.6667, 0.2288], ["C", 0.3333, 0.0, 0.2288], ["C", 0.1667, 0.1667, 0.2288], ["C", 0.3333, 0.5, 0.2288], ["C", 0.5, 0.8333, 0.2288], ["C", 0.5, 0.3333, 0.2288], ["C", 0.6667, 0.6667, 0.2288], ["C", 0.8333, 0.0, 0.2288], ["C", 0.6667, 0.1667, 0.2288], ["C", 0.8333, 0.5, 0.2288], ["C", 0.0, 0.8333, 0.2288], ["C", 0.0, 0.3333, 0.2288], ["H", 0.1667, 0.6667, 0.2517], ["H", 0.3333, 0.0, 0.2517], ["H", 0.1667, 0.1667, 0.2517], ["H", 0.3333, 0.5, 0.2517], ["H", 0.5, 0.8333, 0.2517], ["H", 0.5, 0.3333, 0.2517], ["H", 0.6667, 0.6667, 0.2517], ["H", 0.8333, 0.0, 0.2517], ["H", 0.6667, 0.1667, 0.2517], ["H", 0.8333, 0.5, 0.2517], ["H", 0.0, 0.8333, 0.2517], ["H", 0.0, 0.3333, 0.2517], ["O", 0.8633, 0.2016, 0.6239], ["Ba", 0.414, 0.2075, 0.7139], ["O", 0.5443, 0.5964, 0.7758], ["Al", 0.3777, 0.0313, 0.6488], ["O", 0.2028, 0.4754, 0.917], ["O", 0.9903, 0.7864, 0.914], ["Ba", 0.6671, 0.6702, 0.6627], ["Al", 0.4864, 0.3361, 0.9501], ["O", 0.8198, 0.6039, 0.7957], ["Al", 0.9761, 0.3691, 0.6425], ["Ba", 0.7662, 0.0689, 0.6787], ["O", 0.6825, 0.8511, 0.9637], ["Al", 0.7753, 0.0124, 0.9433], ["Al", 0.0054, 0.4635, 0.7006], ["O", 0.3267, 0.6549, 0.9648], ["O", 0.9362, 0.5719, 0.7211], ["O", 0.6348, 0.5872, 0.8471], ["Al", 0.1724, 0.4987, 0.9521], ["Ba", 0.1734, 0.8374, 0.8784], ["Al", 0.5859, 0.7711, 0.7876], ["O", 0.337, 0.161, 0.6207], ["O", 0.5005, 0.8142, 0.7082], ["O", 0.2977, 0.2515, 0.8209], ["Al", 0.5394, 0.0784, 0.9272], ["O", 0.2328, 0.1196, 0.8743], ["Al", 0.9844, 0.5141, 0.8409], ["O", 0.4528, 0.3346, 0.9132], ["O", 0.762, 0.7198, 0.7256], ["O", 0.6271, 0.842, 0.6232], ["Ba", 0.1439, 0.1817, 0.9249], ["O", 0.1824, 0.6437, 0.7082], ["Al", 0.6808, 0.3405, 0.6608], ["O", 0.9715, 0.3679, 0.8203], ["Al", 0.4464, 0.8066, 0.636], ["O", 0.017, 0.5007, 0.9645], ["O", 0.8534, 0.7037, 0.6201], ["O", 0.7234, 0.0071, 0.7356], ["O", 0.2298, 0.0453, 0.6666], ["O", 0.9645, 0.0195, 0.7218], ["O", 0.8805, 0.0456, 0.9116], ["O", 0.509, 0.7395, 0.8205], ["O", 0.0382, 0.918, 0.795], ["O", 0.3181, 0.3509, 0.663], ["O", 0.7946, 0.4327, 0.851], ["O", 0.1149, 0.3034, 0.8636], ["Al", 0.9478, 0.2295, 0.8437], ["Al", 0.9544, 0.0183, 0.7945], ["Al", 0.6463, 0.5112, 0.7762], ["O", 0.0594, 0.14, 0.6725], ["Ba", 0.2902, 0.48, 0.8034], ["O", 0.1658, 0.3451, 0.9671], ["Al", 0.0176, 0.749, 0.7951], ["O", 0.8366, 0.1644, 0.9647], ["Al", 0.198, 0.1691, 0.6439], ["O", 0.3364, 0.1851, 0.965], ["O", 0.5071, 0.0259, 0.9631], ["O", 0.0738, 0.5385, 0.8729], ["O", 0.6565, 0.2421, 0.9045], ["O", 0.1095, 0.4253, 0.6716], ["O", 0.3233, 0.6494, 0.6164], ["O", 0.1606, 0.7733, 0.7673], ["Al", 0.9988, 0.8279, 0.9496], ["Al", 0.1987, 0.4821, 0.8803], ["O", 0.6517, 0.8306, 0.8748], ["O", 0.0393, 0.0169, 0.6208], ["Al", 0.5352, 0.9191, 0.7376], ["O", 0.6742, 0.4603, 0.6867], ["O", 0.8563, 0.3637, 0.6711], ["O", 0.4864, 0.5135, 0.6199], ["O", 0.3861, 0.0363, 0.907], ["Al", 0.4362, 0.2067, 0.8189], ["O", 0.3722, 0.5774, 0.867], ["Al", 0.0118, 0.8465, 0.6363], ["O", 0.679, 0.3615, 0.6234], ["Al", 0.0642, 0.9761, 0.6925], ["O", 0.5871, 0.3703, 0.8041], ["O", 0.2131, 0.297, 0.722], ["O", 0.4989, 0.4943, 0.9649], ["Ba", 0.7885, 0.2634, 0.7673], ["O", 0.7794, 0.1529, 0.8624], ["O", 0.3657, 0.8636, 0.6635], ["Al", 0.3453, 0.73, 0.6884], ["O", 0.9627, 0.3079, 0.7226], ["O", 0.1404, 0.9023, 0.7161], ["O", 0.7756, 0.8882, 0.7791], ["O", 0.6261, 0.9803, 0.9184], ["O", 0.9928, 0.9825, 0.9643], ["Al", 0.3553, 0.9206, 0.7752], ["O", 0.1759, 0.34, 0.6199], ["Al", 0.8029, 0.8898, 0.7397], ["Al", 0.176, 0.3157, 0.6865], ["O", 0.8438, 0.6755, 0.9649], ["O", 0.4731, 0.9802, 0.6196], ["O", 0.1523, 0.8357, 0.9651], ["Ba", 0.8511, 0.5029, 0.9241], ["O", 0.6588, 0.4268, 0.7456], ["Al", 0.3318, 0.4944, 0.6387], ["O", 0.4691, 0.8298, 0.7711], ["O", 0.0605, 0.683, 0.8254], ["O", 0.0139, 0.5091, 0.6198], ["O", 0.985, 0.0958, 0.8301], ["O", 0.5382, 0.1645, 0.6681], ["Al", 0.7606, 0.5549, 0.7188], ["O", 0.6454, 0.3392, 0.9633], ["O", 0.4071, 0.6482, 0.6629], ["O", 0.9407, 0.8388, 0.6699], ["O", 0.3956, 0.0463, 0.8019], ["O", 0.0042, 0.1747, 0.7731], ["O", 0.4516, 0.0229, 0.7439], ["Al", 0.7121, 0.5092, 0.8289], ["Al", 0.4133, 0.1921, 0.8888], ["Al", 0.0379, 0.2003, 0.7366], ["O", 0.5116, 0.2133, 0.8548], ["Al", 0.6862, 0.2555, 0.8679], ["O", 0.1629, 0.8451, 0.6205], ["Al", 0.5488, 0.6869, 0.8525], ["Al", 0.7374, 0.0013, 0.888], ["Ba", 0.5104, 0.6659, 0.9233], ["Al", 0.1667, 0.1801, 0.8474], ["Al", 0.1091, 0.7394, 0.7288]]}, "structure_after_r2scan": {"lattice_angstrom": [[9.228, 5.328, 0.0], [-9.228, 5.328, 0.0], [0.0, 0.0, 46.779]], "sites_fractional": [["Si", 0.0002, 0.5028, 0.5859], ["Si", 0.1669, 0.8335, 0.5855], ["Si", 0.0062, 0.003, 0.5863], ["Si", 0.164, 0.3359, 0.5842], ["Si", 0.3277, 0.6616, 0.5821], ["Si", 0.3368, 0.1665, 0.586], ["Si", 0.4971, 0.5, 0.5853], ["Si", 0.6603, 0.8337, 0.5881], ["Si", 0.4958, 0.9979, 0.585], ["Si", 0.6692, 0.3386, 0.589], ["Si", 0.8337, 0.6703, 0.5853], ["Si", 0.8373, 0.1708, 0.5883], ["C", 0.1644, 0.6677, 0.5714], ["C", 0.3326, 0.0003, 0.5718], ["C", 0.1692, 0.1698, 0.5729], ["C", 0.3312, 0.4974, 0.5705], ["C", 0.4981, 0.8329, 0.5718], ["C", 0.5022, 0.3345, 0.5734], ["C", 0.665, 0.6693, 0.5734], ["C", 0.8336, 0.0003, 0.5755], ["C", 0.6673, 0.168, 0.575], ["C", 0.8327, 0.5022, 0.5731], ["C", 0.0012, 0.8359, 0.5719], ["C", 0.9978, 0.334, 0.5719], ["Si", 0.1656, 0.6669, 0.5315], ["Si", 0.3331, 0.9999, 0.5318], ["Si", 0.1673, 0.1672, 0.5321], ["Si", 0.3327, 0.4989, 0.5311], ["Si", 0.5002, 0.8334, 0.5317], ["Si", 0.5009, 0.3334, 0.5326], ["Si", 0.6663, 0.6675, 0.5325], ["Si", 0.8331, 0.9997, 0.5332], ["Si", 0.6672, 0.1675, 0.5332], ["Si", 0.8328, 0.5, 0.5325], ["Si", 0.0003, 0.8339, 0.5319], ["Si", 0.9991, 0.3332, 0.532], ["C", 0.1667, 0.5, 0.5187], ["C", 0.3333, 0.8333, 0.5187], ["C", 0.1667, 1.0, 0.5187], ["C", 0.3333, 0.3333, 0.5187], ["C", 0.5, 0.6667, 0.5187], ["C", 0.5, 0.1667, 0.5187], ["C", 0.6667, 0.5, 0.5187], ["C", 0.8333, 0.8333, 0.5187], ["C", 0.6667, 1.0, 0.5187], ["C", 0.8333, 0.3333, 0.5187], ["C", 0.0, 0.6667, 0.5187], ["C", 0.0, 0.1667, 0.5187], ["Si", 0.1667, 0.5, 0.4782], ["Si", 0.3333, 0.8333, 0.4782], ["Si", 0.1667, 1.0, 0.4782], ["Si", 0.3333, 0.3333, 0.4782], ["Si", 0.5, 0.6667, 0.4782], ["Si", 0.5, 0.1667, 0.4782], ["Si", 0.6667, 0.5, 0.4782], ["Si", 0.8333, 0.8333, 0.4782], ["Si", 0.6667, 1.0, 0.4782], ["Si", 0.8333, 0.3333, 0.4782], ["Si", 0.0, 0.6667, 0.4782], ["Si", 0.0, 0.1667, 0.4782], ["C", 0.1667, 0.6667, 0.4647], ["C", 0.3333, 0.0, 0.4647], ["C", 0.1667, 0.1667, 0.4647], ["C", 0.3333, 0.5, 0.4647], ["C", 0.5, 0.8333, 0.4647], ["C", 0.5, 0.3333, 0.4647], ["C", 0.6667, 0.6667, 0.4647], ["C", 0.8333, 0.0, 0.4647], ["C", 0.6667, 0.1667, 0.4647], ["C", 0.8333, 0.5, 0.4647], ["C", 0.0, 0.8333, 0.4647], ["C", 0.0, 0.3333, 0.4647], ["Si", 0.1667, 0.6667, 0.4243], ["Si", 0.3333, 0.0, 0.4243], ["Si", 0.1667, 0.1667, 0.4243], ["Si", 0.3333, 0.5, 0.4243], ["Si", 0.5, 0.8333, 0.4243], ["Si", 0.5, 0.3333, 0.4243], ["Si", 0.6667, 0.6667, 0.4243], ["Si", 0.8333, 0.0, 0.4243], ["Si", 0.6667, 0.1667, 0.4243], ["Si", 0.8333, 0.5, 0.4243], ["Si", 0.0, 0.8333, 0.4243], ["Si", 0.0, 0.3333, 0.4243], ["C", 1.0, 0.5, 0.411], ["C", 0.1667, 0.8333, 0.411], ["C", 0.0, 0.0, 0.411], ["C", 0.1667, 0.3333, 0.411], ["C", 0.3333, 0.6667, 0.411], ["C", 0.3333, 0.1667, 0.411], ["C", 0.5, 0.5, 0.411], ["C", 0.6667, 0.8333, 0.411], ["C", 0.5, 1.0, 0.411], ["C", 0.6667, 0.3333, 0.411], ["C", 0.8333, 0.6667, 0.411], ["C", 0.8333, 0.1667, 0.411], ["Si", 1.0, 0.5, 0.3705], ["Si", 0.1667, 0.8333, 0.3705], ["Si", 0.0, 0.0, 0.3705], ["Si", 0.1667, 0.3333, 0.3705], ["Si", 0.3333, 0.6667, 0.3705], ["Si", 0.3333, 0.1667, 0.3705], ["Si", 0.5, 0.5, 0.3705], ["Si", 0.6667, 0.8333, 0.3705], ["Si", 0.5, 1.0, 0.3705], ["Si", 0.6667, 0.3333, 0.3705], ["Si", 0.8333, 0.6667, 0.3705], ["Si", 0.8333, 0.1667, 0.3705], ["C", 0.1667, 0.6667, 0.357], ["C", 0.3333, 0.0, 0.357], ["C", 0.1667, 0.1667, 0.357], ["C", 0.3333, 0.5, 0.357], ["C", 0.5, 0.8333, 0.357], ["C", 0.5, 0.3333, 0.357], ["C", 0.6667, 0.6667, 0.357], ["C", 0.8333, 0.0, 0.357], ["C", 0.6667, 0.1667, 0.357], ["C", 0.8333, 0.5, 0.357], ["C", 0.0, 0.8333, 0.357], ["C", 0.0, 0.3333, 0.357], ["H", 0.1667, 0.6667, 0.3342], ["H", 0.3333, 0.0, 0.3342], ["H", 0.1667, 0.1667, 0.3342], ["H", 0.3333, 0.5, 0.3342], ["H", 0.5, 0.8333, 0.3342], ["H", 0.5, 0.3333, 0.3342], ["H", 0.6667, 0.6667, 0.3342], ["H", 0.8333, 0.0, 0.3342], ["H", 0.6667, 0.1667, 0.3342], ["H", 0.8333, 0.5, 0.3342], ["H", 0.0, 0.8333, 0.3342], ["H", 0.0, 0.3333, 0.3342], ["Si", 0.0024, 0.4982, 0.9999], ["Si", 0.1668, 0.8326, 0.9999], ["Si", 0.997, 0.9941, 0.0002], ["Si", 0.1659, 0.3299, 0.0018], ["Si", 0.3342, 0.6654, 0.0], ["Si", 0.3317, 0.1638, 0.0006], ["Si", 0.4989, 0.4969, 0.0003], ["Si", 0.6688, 0.8328, 0.9997], ["Si", 0.5016, 0.0029, 0.9978], ["Si", 0.6649, 0.3312, 0.9996], ["Si", 0.8329, 0.6639, 0.0001], ["Si", 0.8345, 0.1646, 0.9995], ["C", 0.1676, 0.666, 0.0132], ["C", 0.3345, 0.9987, 0.0129], ["C", 0.1641, 0.1619, 0.0133], ["C", 0.3342, 0.4988, 0.0139], ["C", 0.501, 0.834, 0.0118], ["C", 0.4995, 0.3313, 0.0139], ["C", 0.6659, 0.6645, 0.0129], ["C", 0.8337, 0.9985, 0.0136], ["C", 0.6681, 0.1666, 0.0125], ["C", 0.8338, 0.4972, 0.0124], ["C", 0.9988, 0.8305, 0.014], ["C", 0.999, 0.3313, 0.0138], ["Si", 0.1668, 0.6666, 0.0536], ["Si", 0.3338, 0.9997, 0.0534], ["Si", 0.1658, 0.1653, 0.0539], ["Si", 0.3338, 0.5001, 0.054], ["Si", 0.5, 0.8338, 0.0531], ["Si", 0.4999, 0.3329, 0.0539], ["Si", 0.6665, 0.6665, 0.0536], ["Si", 0.8335, 0.9998, 0.0538], ["Si", 0.6668, 0.1667, 0.0532], ["Si", 0.8335, 0.4992, 0.0534], ["Si", 0.9997, 0.8329, 0.0539], ["Si", 0.9992, 0.3329, 0.0539], ["C", 0.1667, 0.5, 0.0672], ["C", 0.3333, 0.8333, 0.0672], ["C", 0.1667, 1.0, 0.0672], ["C", 0.3333, 0.3333, 0.0672], ["C", 0.5, 0.6667, 0.0672], ["C", 0.5, 0.1667, 0.0672], ["C", 0.6667, 0.5, 0.0672], ["C", 0.8333, 0.8333, 0.0672], ["C", 0.6667, 1.0, 0.0672], ["C", 0.8333, 0.3333, 0.0672], ["C", 0.0, 0.6667, 0.0672], ["C", 0.0, 0.1667, 0.0672], ["Si", 0.1667, 0.5, 0.1076], ["Si", 0.3333, 0.8333, 0.1076], ["Si", 0.1667, 1.0, 0.1076], ["Si", 0.3333, 0.3333, 0.1076], ["Si", 0.5, 0.6667, 0.1076], ["Si", 0.5, 0.1667, 0.1076], ["Si", 0.6667, 0.5, 0.1076], ["Si", 0.8333, 0.8333, 0.1076], ["Si", 0.6667, 1.0, 0.1076], ["Si", 0.8333, 0.3333, 0.1076], ["Si", 0.0, 0.6667, 0.1076], ["Si", 0.0, 0.1667, 0.1076], ["C", 0.1667, 0.6667, 0.1211], ["C", 0.3333, 0.0, 0.1211], ["C", 0.1667, 0.1667, 0.1211], ["C", 0.3333, 0.5, 0.1211], ["C", 0.5, 0.8333, 0.1211], ["C", 0.5, 0.3333, 0.1211], ["C", 0.6667, 0.6667, 0.1211], ["C", 0.8333, 0.0, 0.1211], ["C", 0.6667, 0.1667, 0.1211], ["C", 0.8333, 0.5, 0.1211], ["C", 0.0, 0.8333, 0.1211], ["C", 0.0, 0.3333, 0.1211], ["Si", 0.1667, 0.6667, 0.1615], ["Si", 0.3333, 0.0, 0.1615], ["Si", 0.1667, 0.1667, 0.1615], ["Si", 0.3333, 0.5, 0.1615], ["Si", 0.5, 0.8333, 0.1615], ["Si", 0.5, 0.3333, 0.1615], ["Si", 0.6667, 0.6667, 0.1615], ["Si", 0.8333, 0.0, 0.1615], ["Si", 0.6667, 0.1667, 0.1615], ["Si", 0.8333, 0.5, 0.1615], ["Si", 0.0, 0.8333, 0.1615], ["Si", 0.0, 0.3333, 0.1615], ["C", 1.0, 0.5, 0.1748], ["C", 0.1667, 0.8333, 0.1748], ["C", 0.0, 0.0, 0.1748], ["C", 0.1667, 0.3333, 0.1748], ["C", 0.3333, 0.6667, 0.1748], ["C", 0.3333, 0.1667, 0.1748], ["C", 0.5, 0.5, 0.1748], ["C", 0.6667, 0.8333, 0.1748], ["C", 0.5, 1.0, 0.1748], ["C", 0.6667, 0.3333, 0.1748], ["C", 0.8333, 0.6667, 0.1748], ["C", 0.8333, 0.1667, 0.1748], ["Si", 1.0, 0.5, 0.2153], ["Si", 0.1667, 0.8333, 0.2153], ["Si", 0.0, 0.0, 0.2153], ["Si", 0.1667, 0.3333, 0.2153], ["Si", 0.3333, 0.6667, 0.2153], ["Si", 0.3333, 0.1667, 0.2153], ["Si", 0.5, 0.5, 0.2153], ["Si", 0.6667, 0.8333, 0.2153], ["Si", 0.5, 1.0, 0.2153], ["Si", 0.6667, 0.3333, 0.2153], ["Si", 0.8333, 0.6667, 0.2153], ["Si", 0.8333, 0.1667, 0.2153], ["C", 0.1667, 0.6667, 0.2288], ["C", 0.3333, 0.0, 0.2288], ["C", 0.1667, 0.1667, 0.2288], ["C", 0.3333, 0.5, 0.2288], ["C", 0.5, 0.8333, 0.2288], ["C", 0.5, 0.3333, 0.2288], ["C", 0.6667, 0.6667, 0.2288], ["C", 0.8333, 0.0, 0.2288], ["C", 0.6667, 0.1667, 0.2288], ["C", 0.8333, 0.5, 0.2288], ["C", 0.0, 0.8333, 0.2288], ["C", 0.0, 0.3333, 0.2288], ["H", 0.1667, 0.6667, 0.2517], ["H", 0.3333, 0.0, 0.2517], ["H", 0.1667, 0.1667, 0.2517], ["H", 0.3333, 0.5, 0.2517], ["H", 0.5, 0.8333, 0.2517], ["H", 0.5, 0.3333, 0.2517], ["H", 0.6667, 0.6667, 0.2517], ["H", 0.8333, 0.0, 0.2517], ["H", 0.6667, 0.1667, 0.2517], ["H", 0.8333, 0.5, 0.2517], ["H", 0.0, 0.8333, 0.2517], ["H", 0.0, 0.3333, 0.2517], ["O", 0.8619, 0.1902, 0.6235], ["Ba", 0.4245, 0.1859, 0.7153], ["O", 0.5512, 0.5679, 0.7765], ["Al", 0.3858, 0.0178, 0.6499], ["O", 0.2104, 0.4652, 0.917], ["O", 0.9924, 0.773, 0.9144], ["Ba", 0.6647, 0.6461, 0.6625], ["Al", 0.4892, 0.325, 0.9506], ["O", 0.8277, 0.5786, 0.7958], ["Al", 0.9941, 0.3586, 0.6404], ["Ba", 0.7739, 0.0506, 0.6757], ["O", 0.6826, 0.8404, 0.9646], ["Al", 0.7932, 0.9993, 0.9445], ["Al", 0.0105, 0.4418, 0.7001], ["O", 0.3238, 0.6462, 0.9649], ["O", 0.9438, 0.5495, 0.7212], ["O", 0.6479, 0.5651, 0.848], ["Al", 0.172, 0.4885, 0.9518], ["Ba", 0.1752, 0.8152, 0.8788], ["Al", 0.5958, 0.7445, 0.7877], ["O", 0.3357, 0.1507, 0.6211], ["O", 0.5114, 0.7933, 0.7079], ["O", 0.3058, 0.2248, 0.8212], ["Al", 0.5489, 0.0599, 0.9274], ["O", 0.2412, 0.0969, 0.8749], ["Al", 0.9922, 0.4884, 0.8402], ["O", 0.4587, 0.3106, 0.9136], ["O", 0.7688, 0.6953, 0.7266], ["O", 0.6295, 0.8344, 0.6237], ["Ba", 0.1551, 0.1733, 0.9253], ["O", 0.1913, 0.6231, 0.7086], ["Al", 0.6912, 0.3253, 0.6604], ["O", 0.9794, 0.3409, 0.8202], ["Al", 0.4494, 0.7963, 0.6361], ["O", 0.018, 0.4939, 0.9643], ["O", 0.8468, 0.6934, 0.62], ["O", 0.7356, 0.986, 0.7357], ["O", 0.2409, 0.0319, 0.6684], ["O", 0.9776, 0.9956, 0.723], ["O", 0.8911, 0.0261, 0.9119], ["O", 0.5214, 0.7145, 0.8208], ["O", 0.0475, 0.8927, 0.7956], ["O", 0.3156, 0.3331, 0.6614], ["O", 0.8029, 0.4076, 0.8506], ["O", 0.1238, 0.28, 0.8638], ["Al", 0.9561, 0.2041, 0.8439], ["Al", 0.9649, 0.9938, 0.7946], ["Al", 0.6551, 0.4849, 0.7762], ["O", 0.0641, 0.1202, 0.6738], ["Ba", 0.3001, 0.4565, 0.8042], ["O", 0.1649, 0.3361, 0.9671], ["Al", 0.0267, 0.7239, 0.795], ["O", 0.8383, 0.1538, 0.9645], ["Al", 0.201, 0.1461, 0.6455], ["O", 0.3369, 0.1777, 0.9656], ["O", 0.5081, 0.0182, 0.9633], ["O", 0.0826, 0.5153, 0.8721], ["O", 0.6641, 0.2231, 0.9047], ["O", 0.1163, 0.4088, 0.672], ["O", 0.3221, 0.644, 0.6169], ["O", 0.1699, 0.7479, 0.7674], ["Al", 0.9975, 0.8195, 0.9498], ["Al", 0.2072, 0.4606, 0.8801], ["O", 0.6551, 0.8075, 0.8757], ["O", 0.0371, 0.0059, 0.6218], ["Al", 0.5475, 0.8961, 0.7376], ["O", 0.6808, 0.441, 0.6869], ["O", 0.8656, 0.3463, 0.6708], ["O", 0.4808, 0.5028, 0.6196], ["O", 0.3956, 0.0107, 0.9064], ["Al", 0.4446, 0.1802, 0.8192], ["O", 0.3806, 0.5497, 0.8667], ["Al", 0.0065, 0.8302, 0.6359], ["O", 0.6761, 0.3513, 0.6237], ["Al", 0.0726, 0.9529, 0.6936], ["O", 0.5947, 0.3442, 0.8042], ["O", 0.222, 0.2751, 0.7218], ["O", 0.4983, 0.4839, 0.9648], ["Ba", 0.7974, 0.2384, 0.7668], ["O", 0.7881, 0.13, 0.8628], ["O", 0.3733, 0.8511, 0.6647], ["Al", 0.3534, 0.7141, 0.6889], ["O", 0.974, 0.2891, 0.7232], ["O", 0.15, 0.8799, 0.7168], ["O", 0.7855, 0.8639, 0.7793], ["O", 0.6387, 0.9643, 0.9192], ["O", 0.9856, 0.9752, 0.9641], ["Al", 0.3654, 0.8949, 0.7751], ["O", 0.1602, 0.3468, 0.6202], ["Al", 0.813, 0.8676, 0.7398], ["Al", 0.1814, 0.2981, 0.6868], ["O", 0.8437, 0.6688, 0.965], ["O", 0.4701, 0.9688, 0.6199], ["O", 0.1526, 0.8345, 0.9656], ["Ba", 0.8471, 0.4908, 0.9247], ["O", 0.6696, 0.4011, 0.7457], ["Al", 0.3278, 0.4821, 0.6387], ["O", 0.4794, 0.8038, 0.7711], ["O", 0.0692, 0.6572, 0.825], ["O", 0.0063, 0.4999, 0.6203], ["O", 0.9931, 0.0699, 0.8305], ["O", 0.5486, 0.1492, 0.6684], ["Al", 0.7683, 0.5323, 0.7188], ["O", 0.6497, 0.3349, 0.9641], ["O", 0.4096, 0.6323, 0.6629], ["O", 0.9469, 0.82, 0.6705], ["O", 0.4045, 0.0194, 0.8023], ["O", 0.015, 0.1507, 0.7734], ["O", 0.4646, 0.0002, 0.7444], ["Al", 0.7198, 0.4841, 0.8288], ["Al", 0.4225, 0.1685, 0.8892], ["Al", 0.0467, 0.1775, 0.7367], ["O", 0.5204, 0.1887, 0.855], ["Al", 0.6955, 0.2333, 0.8683], ["O", 0.1596, 0.8343, 0.6206], ["Al", 0.5588, 0.6624, 0.8531], ["Al", 0.7462, 0.9787, 0.8887], ["Ba", 0.5104, 0.6603, 0.9247], ["Al", 0.1748, 0.155, 0.8477], ["Al", 0.1173, 0.7156, 0.729]]}, "definitions": "The barrier for holes is the channel's valence edge less the insulator's, and that for electrons is the insulator's conduction edge less the channel's. By our own rule, the glass's valence edge passes over one filled level for every 20 anions, which in oxides usually puts it 0.2 to 0.7 eV under the highest, and with nitrogen can put it further. Its conduction edge passes over up to as many empty levels that are spread over fewer than ten atoms.", "run_times": ["r²SCAN and HSE06 on the channel's crystal (8 atoms): 8 s on 16 vCPUs (Intel Xeon).", "melt, quench and vibrations of the glass with PET-MAD, 6 runs (120 atoms): 1,482 to 2,731 s each on 4 vCPUs (AMD EPYC, Intel Xeon).", "r²SCAN relaxation of the glass in the DFT code, 6 runs (120 atoms): 84 to 347 s each on 16 vCPUs (AMD EPYC, Intel Xeon).", "levels of the glass in the DFT code, once with HSE06 and twice with dielectric-dependent PBE0, 6 runs (120 atoms): 211 to 323 s each on 16 vCPUs (AMD EPYC).", "melt and quench of the insulator on the channel with PET-MAD, 10 runs (288 atoms): 716 to 3,386 s each on 16 vCPUs (AMD EPYC, Intel Xeon).", "r²SCAN relaxation of the stack in the DFT code, 10 runs (384 atoms): 146 to 328 s each on 16 vCPUs (AMD EPYC, Intel Xeon)."]}